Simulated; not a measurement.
{"formula": "Ba2Sn", "space_group": "Pnma", "property": "point defect", "of": {"defect": "B on Sn's site"}, "method": {"name": "r²SCAN supercell at one k-point, searched from several starting structures in PBEsol, corrected for its size, and set against HSE06's band edges", "program": "VASP 6.6.1, with our DFT code for the band edges and the permittivity, and pydefect 0.10.1 for the correction", "known_error": "Twenty-four acceptors' levels were 0.26 eV from measured ones on average, and mostly too deep; formation energies were 0.5 eV off for Schottky and Frenkel pairs, nearly all in halides, and a like calculation of neutral oxygen vacancies was 0.8 eV off."}, "notes": ["Charges from +3 to −1 were calculated, in a supercell of 48 atoms whose images lie 13.8 Å apart. There, at one mean-value k-point, away from Γ, VASP relaxed 21 defect structures with PBEsol, and then, with r²SCAN, the best at each charge that the defect held. A relaxation stops, often at its first step in the second functional, once it is predicted to gain under 4 meV more in the first or 8 meV in the second, and that gain is counted. One that runs out of steps may have up to 50 meV left. The size correction (after Kumagai and Oba) uses a static permittivity of 23 to 30 by axis, from our DFT code's perturbation theory with r²SCAN. That functional gives this crystal a direct gap of only 0.25 eV, so the permittivity is a rough one, from a coarse k-mesh that avoids the points of high symmetry."], "caution": "Some of these results are doubtful; see the notes after them.", "structure": {"cell": {"a": 8.816, "b": 5.672, "c": 10.656}, "sites": [["Ba", "4c", 0.0202, 0.25, 0.178], ["Ba", "4c", 0.1533, 0.25, 0.5795], ["Sn", "4c", 0.2491, 0.25, 0.8975]], "relaxed_in": "r²SCAN", "starting_structure": "a calculated one from the Materials Project"}, "values": {"host_band_gap_eV": 0.36, "stable_charges": null, "transition_levels": [{"charges": "+2/+1", "above_valence_band_eV": 0.02, "below_conduction_band_eV": 0.35}, {"charges": "+1/0", "above_valence_band_eV": null, "below_conduction_band_eV": null}, {"charges": "0/-1", "above_valence_band_eV": null, "below_conduction_band_eV": null}], "formation_energy_with_fermi_level_at_valence_band_top_eV": {"+3": 2.81, "+2": 2.29, "+1": 2.31, "0": null, "-1": 2.92}, "formation_energy_with_fermi_level_in_mid_gap_eV": null, "growth_for_these_energies": {"favours_the_defect": "most", "chemical_potentials_from_elements_at_0_K_eV": {"B": -0.59, "Sn": -2.31}, "in_equilibrium_with": ["elemental Ba", "solid BaB₆ from the Materials Project"]}, "unpaired_electrons": {"+2": 1, "+1": 2, "-1": 0}}, "ground_state": {"method": "r²SCAN", "program": "our DFT code", "energy_above_hull_meV_per_atom": 0, "magnetic_order": "none"}, "notes_on_the_results": {"notes": ["Aligned by the mean electrostatic potential, HSE06's valence-band top lies 0.15 eV below r²SCAN's, and its conduction-band bottom 0.01 eV below r²SCAN's, whose gap is 0.22 eV with the supercell's settings. These values leave out spin–orbit coupling, which hardly changes the ground state's gap. Unless it is said below, a deep level stays put while those edges move, so its depth changes by that edge's shift.", "The level (0/−1) isn't given: a further electron may well be held like the one before it, but this method can't show how deeply. Whatever that state's energy, the charges +1 and −1 cross 0.30 eV above the valence-band top and 0.06 eV below the conduction-band bottom, so the donor level is at least that deep. The charge of −1 may not be stable at all, since the state at a charge of 0 may lie lower.", "At a charge of −1, it has 7 Ba at 3.10 to 3.70 Å, where Sn had 9 Ba at 3.49 to 4.20 Å (of which 2 Ba are now 4.62 Å away), and lies 0.3 Å off the site. At a charge of +1, with two unpaired electrons and 59% of the atoms' spin on one B, it has 5 Ba at 3.11 to 3.53 Å, where Sn had 9 Ba at 3.49 to 4.20 Å (of which 4 Ba are now 4.05 to 4.65 Å away), and lies 0.4 Å off the site. At a charge of +2, with one unpaired electron and 34% of the atoms' spin on one B, it has 1 Sn at 2.22 Å and 4 Ba at 3.05 to 3.36 Å, where Sn had 9 Ba at 3.49 to 4.20 Å (of which 5 Ba are now 5.83 to 6.23 Å away), and lies 3.9 Å off the site.", "At a charge of +1 at least one starting structure didn't settle, or rearranged the whole cell, and is left out. That near the valence-band top, and at so high a charge, (+2/+1) may not lie in the gap at all, given the error of the correction for the cell's size.", "These further numbers aren't settled. By r²SCAN's own states, at +3, +2, +1, 0 and −1, (+1/0) lies 0.16 eV inside the conduction band.", "There is only a bound on the energy at a charge of 0, so the levels on either side aren't settled, and nor is the energy in mid-gap.", "These numbers aren't settled, and are only for information. The charges that came out stable are +2, +1 and −1. With the Fermi level at the valence-band top, the formation energy came out at 2.67 eV or less at a charge of 0. A bound isn't a run's energy, but that of the next charge with a weakly bound carrier added. Counted from the valence-band top, the runs put the level (+1/−1) at 0.30 eV. In mid-gap the formation energy came out at 2.49 eV.", "At a charge of +3, where it isn't stable, the last carriers may be the band's own, which only so small a cell holds near the defect. The level (+2/+1) lies inside r²SCAN's own valence band, and would leave the gap if it moved with that edge to HSE06's. Each charge's spin was chosen at a k-point that splits degenerate levels, and in PBEsol unless another came close there, so a higher one may be the true one. At a charge of +2 it has moved so far that it is really an interstitial beside a vacancy. Only the nearest neighbours are listed, so longer bonds may be left out.", "The remaining notes are on the crystal's structure and ground state.", "In r²SCAN, a gap as narrow as this crystal's is often half the real one, or less."]}, "run_times": {"this_property": ["Our DFT code, r²SCAN single point, 2 runs (12 atoms): 11 s (24 k-points) and 22 s (90 k-points) on 4 vCPUs (AMD EPYC).", "Our DFT code, HSE06 single point with band energies, 2 runs (12 atoms, 45 k-points): 2.4 min (bands at 3 k-points) and 3.1 min (bands at 7 k-points) on 32 vCPUs (AMD EPYC).", "Our DFT code, r²SCAN single point with band energies (12 atoms, 54 k-points, bands at 4 k-points): 16 s on 4 vCPUs (AMD EPYC).", "Our DFT code, r²SCAN DFPT permittivity and Born charges with their ground state (12 atoms, 16 k-points): 3.3 min on 16 vCPUs (AMD EPYC).", "Our DFT code, r²SCAN DFPT Γ-point phonons with their ground state (12 atoms, 16 k-points): 5.2 min on 16 vCPUs (AMD EPYC).", "pydefect, finite-size charge corrections, 23 runs: 2 to 3 s each on 4 vCPUs, summing to 49 s.", "Its runs, timed or not, include those on the perfect crystal, and any on an element, but not those behind its hull of competing phases."]}}